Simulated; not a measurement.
{"formula": "Ca3WO6", "space_group": "P2_1/c", "property": "vacancy", "of": {"defect": "O vacancy", "site": ["O", "4e", 0.2609, 0.7251, 0.4279], "charge": 0}, "method": {"name": "r²SCAN supercell, relaxed in a fixed cell", "program": "dft", "known_error": "In 25 pure metals the vacancy's energy was 0.3 eV from the measured one on average and up to 1.1 eV off, and O's in twelve oxides 0.8 eV and up to 1.9; no alloy or metallic compound was checked, and of magnetic compounds only two oxides, whose O vacancies were 0.3 and 0.9 eV too high."}, "notes": ["It is in a supercell of 80 atoms that repeats every 11.1 Å.", "In the compound the chemical potential of O is at most its element's, and wherever it is lower, the vacancy costs less by as much.", "Only the neutral defect was calculated, though in a crystal with a gap a charged one may cost less.", "An element's sites are numbered in the order in which the structure lists them.", "The values leave out spin–orbit coupling.", "The remaining notes are on the crystal's structure and ground state.", "A real form can lie above another if it is made at high pressure or temperature. DFT can also misrank two forms, as r²SCAN puts rutile above anatase, and hcp Co above bcc.", "In a wide-gap oxide of Ti, V, Nb, Ta, Mo or W, the gap in r²SCAN is typically 0 to 15% below the measured edge of absorption, by our tests."], "caution": "The crystal's structure or ground state is in some doubt; see the notes after the results.", "values": {"formation_energy_with_its_atom_put_in_its_element_eV": 6.4, "the_same_with_no_atom_moved_eV": 6.7, "element_as": "O₂ molecules", "change_of_net_moment_muB": 0.0}, "structure": {"cell": {"a": 5.527, "b": 5.814, "c": 9.693, "beta": 124.47}, "sites": [["Ca", "2a", 0, 0, 0], ["Ca", "4e", 0.2265, 0.0586, 0.7431], ["W", "2d", 0.5, 0, 0.5], ["O", "4e", 0.1658, 0.1755, 0.4496], ["O", "4e", 0.2609, 0.7251, 0.4279], ["O", "4e", 0.3912, 0.0545, 0.2753]], "relaxed_in": "r²SCAN", "starting_structure": "a measured one from the Crystallography Open Database"}, "ground_state": {"method": "r²SCAN", "program": "dft", "energy_above_hull_meV_per_atom": 8, "magnetic_order": "none"}, "notes_on_the_results": {"notes": ["Of the sites that DFT relaxed, the cheapest is O2.", "Relaxing moves the nearest atom, W, by 0.09 Å outwards. The only distance that shortens by 0.4 Å or more, to under 3.6 Å, is Ca–O, from 2.98 to 2.49 Å.", "The crystal's gap in r²SCAN is 3.63 eV, and the vacancy leaves 2.0 electrons in it, about 3.1 eV above the valence band.", "A learned potential (PET-OMat) gave DFT its first guesses, and found no other low minimum by pushing the atoms around this vacancy. From the undistorted crystal, DFT reached the same energy. Also relaxed: O1 from the undistorted crystal, 0.08 eV higher (its largest move is O's 0.58 Å, its shortest new contact is Ca–O at 2.58 Å and its highest filled level lies about 3.0 eV above the valence band); O3, 0.09 eV higher (its largest move is O's 0.24 Å and its highest filled level lies about 3.2 eV above the valence band); O1 from a pushed guess, 0.11 eV higher (its largest move is O's 0.33 Å and its highest filled level lies about 3.1 eV above the valence band); O1 from its first guess, 0.47 eV higher.", "The remaining notes are on the crystal's structure and ground state.", "The crystal lies 8 meV per atom above another structure of this formula, one from the Materials Project in space group R-3."]}, "run_times": {"this_property": ["The learned potential PET-OMat, relaxations of a supercell with a vacancy (79 atoms, 3 defect positions): 2.6 min on 16 vCPUs (AMD EPYC).", "r²SCAN relaxation in a fixed cell, 9 runs (6 k-points): from 33 s (80 atoms, 5 steps) to 2.1 min (79 atoms, spin-polarised, 11 steps) on 16 vCPUs (AMD EPYC), summing to 9.7 min.", "r²SCAN single point, 22 runs (79 atoms): from 17 s (6 k-points) to 2.3 min (16 k-points, spin-polarised) on 16 vCPUs (AMD EPYC), summing to 20 min.", "r²SCAN single point, 2 runs (20 atoms): 10 s (24 k-points) and 15 s (64 k-points) on 4 vCPUs (AMD EPYC).", "Together these used 8.7 vCPU-hours.", "Its runs, timed or not, include those on the perfect crystal, but not any shared ones behind its element's energy."]}}